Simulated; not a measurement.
{"formula": "LaTiO3", "space_group": "R-3c", "property": "a calculation that gave no result", "of": {"calculation": "magnetocrystalline anisotropy", "settings": {"functional": "r2SCAN", "self-consistent": false}}, "method": {"name": "magnetocrystalline anisotropy, for the crystal as relaxed in r²SCAN+U (U = 1.4 eV on Ti)", "program": "dft"}, "notes": ["The remaining notes are on the crystal's structure and ground state.", "r²SCAN+U can choose the wrong magnetic order, or give one to a crystal that really has none.", "A U can give moments to a compound with one d electron that really has none, as it does the metal SrVO₃, and VO₂, whose ions really pair.", "With a U, an order of the d orbitals can distort a crystal far more than it really does."], "caution": "The crystal's structure or ground state is in some doubt; see the notes after the results.", "structure": {"cell": {"a": 5.744, "c": 13.131}, "sites": [["La", "6a", 0, 0, 0.25], ["Ti", "6b", 0, 0, 0], ["O", "18e", 0.4198, 0, 0.25]], "relaxed_in": "r²SCAN+U (U = 1.4 eV on Ti)", "starting_structure": "a calculated one from the Open Quantum Materials Database"}, "ground_state": {"method": "r²SCAN+U", "program": "dft", "energy_above_hull_meV_per_atom": 11, "magnetic_order": "antiferromagnetic"}, "notes_on_the_results": {"notes": ["The anisotropy is not settled, since second variation couldn't be solved, and self-consistent runs alone aren't made for an order of so low a symmetry. The finest k-mesh has 60 points, with a smearing of 0.05 eV.", "The remaining notes are on the crystal's structure and ground state.", "The crystal's relaxation began in space group Imma with 10 atoms in the primitive cell, and didn't keep that symmetry, though it ended within 0.03 Å of some that it had lacked.", "The crystal lies 11 meV per atom above another structure of this formula, a measured one (COD 1532652) in space group Pnma.", "Against the structure on which the magnetic orders were first compared, the lowest one's relaxation strains the crystal by up to 3.9% and shifts atoms by up to 0.34 Å."]}, "run_times": {"this_calculation": ["r²SCAN single point with force-theorem magnetic anisotropy, stopped by an error (20 atoms, 40 k-points, spin-polarised): 40 s on 16 vCPUs (AMD EPYC).", "r²SCAN single point, 2 runs (20 atoms, spin-polarised): 22 s (40 k-points) and 27 s (60 k-points) on 16 vCPUs (AMD EPYC).", "pymatgen, Ewald sums of magnetic dipoles: 1 s on 4 vCPUs (AMD EPYC).", "Together these used 24 vCPU-minutes."]}}